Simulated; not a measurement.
{"formula": "Sr3LaCr2Mo2O12", "space_group": "Pm", "property": "relaxed structure and formation energy", "method": {"name": "r²SCAN+U (U = 1 eV on Cr and 2.7 eV on Mo)", "program": "dft", "known_error": "On oxides and halides with a U in our tests, it missed measured formation enthalpies by 0.03 eV per atom and volumes by 1% on average. Its competing phases and elements may have used any of our builds. Put on one zero, their energies agreed within 0.13 meV per atom in nine of ten, but about one magnetic run in fifty ended in another state."}, "notes": ["A learned potential took the relaxation's first steps, and DFT finished it. No distortion of lower symmetry was looked for, except any that an order of spins or orbitals brings, so the crystal may be unstable against one.", "The hull is built from a list of measured and predicted phases of these elements, in the same method. Most of those were relaxed by a learned potential and then loosely by DFT, which in a few left the potential's cell as it was.", "The energies of the metals with a U, and of O₂, F₂ and Cl₂, each have a shift that is fitted to measured formation enthalpies.", "A label such as Sr1 counts that element's sites, in the structure's order.", "The formation energy is relative to fcc Sr (ferromagnetic in r²SCAN, unlike the real metal; the moments lower that metal by about 8 meV per Sr atom), double hcp La, Cr's fitted energy, Mo's fitted energy and O₂'s fitted energy.", "Our list of phases has no other structure of this formula, so none was compared.", "The gap in r²SCAN+U may be too narrow, but a U on Mo or W can also open a gap in a crystal that is really a metal.", "r²SCAN+U can choose the wrong magnetic order, or give one to a crystal that really has none."], "caution": "Some of these results are doubtful; see the notes after them.", "values": {"formation_energy_eV_per_atom": -2.81, "energy_above_hull_meV_per_atom": 15, "band_gap_eV": 0.45, "density_g_per_cm3": 6.07, "volume_Å3_per_atom": 12.17, "magnetic_order": "ferrimagnetic", "kind_of_order_is_decided_in_this_method": true, "net_moment_μB_per_formula_unit": 3.0, "dimensions_of_bonding": 3, "is_polar": true, "nearest_neighbours_Å": {"Mo–O": 1.9, "Cr–O": 1.94, "La–O": 2.43, "Sr–O": 2.51}, "neighbours": {"Sr1 and Sr3": "12 O at 2.51 to 3.11 Å [SrO₁₂ cuboctahedron]", "Sr2": "12 O at 2.56 to 3.06 Å [SrO₁₂ cuboctahedron]", "La": "11 O at 2.43 to 2.92 Å [1 more O at 3.19 Å]", "Cr1 and Cr2": "6 O at 1.94 to 2.03 Å [CrO₆ octahedron, angles 86 to 93°]", "Mo1": "6 O at 1.90 to 2.00 Å [MoO₆ octahedron]", "Mo2": "6 O at 2.00 to 2.03 Å [MoO₆ octahedron, angles 86 to 93°]", "O1": "1 Mo at 1.94 Å, 1 Cr at 2.00 Å (Mo–O–Cr 165°), 2 Sr at 2.55 and 3.07 Å and 2 La at 2.80 Å", "O2 and O4": "1 Mo at 1.90 to 2.00 Å, 1 Cr at 1.94 to 2.03 Å (Mo–O–Cr 160 to 164°) and 4 Sr at 2.51 to 3.11 Å", "O3": "1 Cr at 1.96 Å, 1 Mo at 2.03 Å (Cr–O–Mo 157°), 1 La at 2.43 Å and 2 Sr at 2.81 Å", "O5 and O6": "1 Mo at 1.98 to 2.01 Å, 1 Cr at 1.96 to 1.99 Å (Mo–O–Cr 169 to 170°), 3 Sr at 2.62 to 2.93 Å and 1 La at 2.89 to 2.92 Å", "O7": "1 Cr at 1.97 Å, 1 Mo at 2.02 Å (Cr–O–Mo 165°), 1 La at 2.55 Å and 3 Sr (1 at 2.64, 1 at 2.95 and 1 at 2.97 Å)", "O8": "1 Cr at 2.00 Å, 1 Mo at 2.00 Å (Cr–O–Mo 163°), 1 La at 2.56 Å and 3 Sr (1 at 2.62, 1 at 2.96 and 1 at 3.04 Å)"}, "shortest_distances_of_other_pairs_Å": {"Sr–Mo": 3.37, "La–Cr": 3.39, "La–Mo": 3.4, "Sr–Cr": 3.4, "Sr–Sr": 3.87, "Cr–Mo": 3.88, "Sr–La": 3.88}, "lowest_mixture_of_other_formulas": [{"formula": "Sr2CrMoO6", "space_group": "I4/mmm", "share_of_atoms": 0.5, "formation_energy_eV_per_atom": -2.732, "structure_is_from": "the Materials Project"}, {"formula": "LaCrO3", "space_group": "Pnma", "share_of_atoms": 0.25, "formation_energy_eV_per_atom": -3.199, "structure_is_from": "the Materials Project"}, {"formula": "SrMoO3", "space_group": "P-1", "share_of_atoms": 0.25, "formation_energy_eV_per_atom": -2.637, "structure_is_from": "the Materials Project"}], "energy_above_that_mixture_meV_per_atom": 15}, "structure": {"cell": {"a": 5.616, "b": 5.566, "c": 7.787, "beta": 90.37}, "sites": [["Sr", "1a", 0, 0, 0], ["Sr", "1a", 0.0051, 0, 0.497], ["Sr", "1b", 0.4949, 0.5, 0.499], ["La", "1b", 0.5036, 0.5, 0.0006], ["Cr", "1a", 0.5002, 0, 0.2483], ["Cr", "1b", 1.0001, 0.5, 0.7491], ["Mo", "1a", 0.4987, 0, 0.7469], ["Mo", "1b", 1.0013, 0.5, 0.2511], ["O", "1a", 0.4535, 0, 0.994], ["O", "1a", 0.5491, 0, 0.5062], ["O", "1b", 0.0713, 0.5, 0.9954], ["O", "1b", 0.9412, 0.5, 0.5038], ["O", "2c", 0.251, 0.2509, 0.7239], ["O", "2c", 0.2564, 0.249, 0.2719], ["O", "2c", 0.7419, 0.2516, 0.2174], ["O", "2c", 0.7448, 0.2557, 0.7851]], "relaxed_in": "r²SCAN+U (U = 1 eV on Cr and 2.7 eV on Mo)", "before_relaxation": {"source": "a calculated one from the Materials Project", "space_group": "Pm", "cell": {"a": 5.727, "b": 5.6, "c": 7.991, "beta": 90.23}, "sites": [["Sr", "1a", 0, 0, 0], ["Sr", "1a", 0.0087, 0, 0.4893], ["Sr", "1b", 0.4966, 0.5, 0.4911], ["La", "1b", 0.4966, 0.5, 0.0096], ["Cr", "1a", 0.5018, 0, 0.245], ["Cr", "1b", 0.9991, 0.5, 0.745], ["Mo", "1a", 0.4999, 0, 0.744], ["Mo", "1b", 0.999, 0.5, 0.2474], ["O", "1a", 0.443, 0, 0.994], ["O", "1a", 0.5614, 0, 0.496], ["O", "1b", 0.0727, 0.5, 0.9917], ["O", "1b", 0.9404, 0.5, 0.4987], ["O", "2c", 0.2513, 0.2462, 0.7162], ["O", "2c", 0.2612, 0.2531, 0.2681], ["O", "2c", 0.7376, 0.2561, 0.2052], ["O", "2c", 0.744, 0.2511, 0.783]]}}, "notes_on_the_results": {"notes": ["Through its 12 O, Sr1 shares faces with 2 Sr, 4 La, 4 Cr and 4 Mo, and corners with 12 Sr. Through its 12 O, Sr2 shares faces with 6 Sr, 4 Cr and 4 Mo, and corners with 4 Sr and 8 La. Through its 12 O, Sr3 shares faces with 4 Sr, 2 La, 4 Cr and 4 Mo, and corners with 12 Sr. Through its 11 O, La shares faces with 6 Sr, 3 Cr and 3 Mo, edges with 1 Cr and 1 Mo, and corners with 8 Sr and 2 La. Through its 6 O, Cr1 shares faces with 6 Sr and 2 La, and corners with 6 Mo. Through its 6 O, Cr2 shares faces with 6 Sr and 1 La, an edge with 1 La, and corners with 6 Mo. Through its 6 O, Mo1 shares faces with 6 Sr and 2 La, and corners with 6 Cr. Through its 6 O, Mo2 shares faces with 6 Sr and 1 La, an edge with 1 La, and corners with 6 Cr.", "Occupations of the d shells' natural orbitals, out of 1 for each spin, with U = 1 eV on Cr and 2.7 eV on Mo: Cr1, majority 0.98 × 2, 0.97, 0.30, 0.28 and minority 0.25, 0.23, 0.13 × 2, 0.11; Cr2, majority 0.98 × 2, 0.97, 0.30, 0.28 and minority 0.24, 0.22, 0.13, 0.12, 0.11; Mo1, majority 0.97, 0.40, 0.37 × 2, 0.36 and minority 0.37, 0.36, 0.32, 0.31, 0.27; Mo2, majority 0.95 × 2, 0.35 × 2, 0.29 and minority 0.33, 0.32, 0.26, 0.21 × 2.", "The electrons with a U may settle in several states, and this is the lowest that a search found in this cell.", "Whether the band gap is direct is left open, since the calculated cell is nearly 2 copies of a smaller one, whose bands it folds together."]}, "run_times": {"relaxation_and_ground_state": ["The learned potential PET-OMat, first guess at the structure, which DFT may not use (20 atoms): 15 s on 4 vCPUs (Intel Xeon).", "r²SCAN+U single point, 5 runs (20 atoms): from 21 s (24 k-points, spin-polarised, light settings) to 50 s (36 k-points, spin-polarised) on 4 vCPUs (AMD EPYC), summing to 2.9 min.", "r²SCAN+U single point, 55 runs (spin-polarised): from 17 s (20 atoms, 72 k-points, light settings) to 57 s (40 atoms, 36 k-points, light settings) on 16 vCPUs, summing to 31 min.", "r²SCAN+U search for the lowest filling of the orbitals, 2 runs (20 atoms, 12 k-points, spin-polarised, light settings): 26 s to 3.3 min each on 4 vCPUs (AMD EPYC).", "r²SCAN+U relaxation, 8 runs (spin-polarised): from 61 s (20 atoms, 72 k-points, 9 steps) to 5.0 min (40 atoms, 36 k-points, 15 steps) on 16 vCPUs (AMD EPYC), summing to 23 min.", "r²SCAN+U single point with band energies, 3 runs (20 atoms, 150 k-points, spin-polarised): from 34 s (bands at 34 k-points) to 56 s (bands at 166 k-points) on 16 vCPUs (AMD EPYC), summing to 2.1 min.", "Together these used 15 vCPU-hours."]}}